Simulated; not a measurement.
{"formula": "Li3Ca2PtO6", "space_group": "C2/m", "property": "magnetic ground state among collinear orders", "method": {"name": "r²SCAN", "program": "dft", "known_error": "On oxides and halides that come out as metals without a U in our tests, it told rightly whether a magnet has a net moment or is an antiferromagnet in 25 of 44, and gave moments to 32 of 38 that have no magnetic order. Its competing phases and elements may have used any of our builds. Put on one zero, their energies agreed within 0.13 meV per atom in nine of ten, but about one magnetic run in fifty ended in another state."}, "notes": ["The moments are spins alone, and a site's is that within a sphere whose radius is about 0.4 of its atom's shortest bond.", "A label such as O1 counts that element's sites, in the structure's order.", "The values with spin–orbit coupling rest on a further run, with no atom moved and the spins started along c. All the others leave it out.", "The ground state's two gaps alone don't show whether spin–orbit coupling has inverted the bands.", "Without a U, r²SCAN can turn an insulating oxide or halide with moments into a metal.", "The magnetic orders were compared without spin–orbit coupling, which is strong on Pt, and can change which is lowest.", "r²SCAN can give a metal moments that are too large, or that the real one lacks, and can choose the wrong order."], "caution": "Some of these results are doubtful; see the notes after them.", "structure": {"cell": {"a": 5.463, "b": 9.943, "c": 5.214, "beta": 107.98}, "sites": [["Li", "2a", 0, 0, 0], ["Li", "4g", 0, 0.377, 0], ["Ca", "4h", 0, 0.1685, 0.5], ["Pt", "2d", 0, 0.5, 0.5], ["O", "4i", 0.265, 0, 0.7391], ["O", "8j", 0.2094, 0.3577, 0.741]], "relaxed_in": "r²SCAN", "starting_structure": "a calculated one from the Alexandria database"}, "values": {"magnetic_order": "ferromagnetic", "kind_of_order_is_decided_in_this_method": false, "net_moment_μB_per_formula_unit": 1.0, "magnetisation_T": 0.087, "site_moments_μB": {"Pt": 0.36, "O1": 0.03, "O2": 0.11}, "spin_polarisation_at_fermi_level_percent": -97, "whole_band_gap_of_the_insulating_spin_eV": 2.86, "with_spin_orbit": {"sizes_of_spin_moments_μB": {"Pt": 0.18}, "net_spin_moment_μB_per_formula_unit": 0.51}, "without_it_on_the_same_k_points": {"sizes_of_spin_moments_μB": {"Pt": 0.36}, "net_spin_moment_μB_per_formula_unit": 1.0}, "list_of_orders": [{"order": "parallel spins", "energy_meV_per_magnetic_atom": 0}, {"order": "spins opposed in none of the Pt–Pt pairs at 5.21 Å, all at 5.46 Å and half at 5.67 Å", "energy_meV_per_magnetic_atom": 0.9}, {"order": "spins opposed in none of the Pt–Pt pairs at 5.21 Å, none at 5.46 Å and all at 5.67 Å", "energy_meV_per_magnetic_atom": 1.4}, {"order": "spins opposed in all of the Pt–Pt pairs at 5.21 Å, all at 5.46 Å and half at 5.67 Å", "energy_meV_per_magnetic_atom": 2.8}]}, "ground_state": {"method": "r²SCAN", "program": "dft", "energy_above_hull_meV_per_atom": 39}, "notes_on_the_results": {"notes": ["By their coarse meshes of k-points, the list's energies can be several meV off.", "The polarisation is averaged over about 0.1 eV, and is negative since it favours the minority spin.", "The magnetic order is undecided, since the lowest states are too close to rank with confidence. One of them has opposed spins and no net moment, and the values are for another.", "This is the lowest state found from seven collinear starts. The list's distances and energies, per Pt, are from rougher runs with fewer k-points, on the structure relaxed from parallel spins. With the two compared states relaxed and with the full k-points, the best other state lies 0.7 meV per Pt higher. The list leaves out further states, from +3.4 up.", "It is a half-metal, with its gap in the majority spin."]}}